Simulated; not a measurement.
{"title": "Ta dissolved in ZrB₂", "series": ["Guests in ZrB₂, between the sites", "Guests in ZrB₂, on the Zr site", "Ta in conducting borides, oxides and phosphides, between the sites", "Ta in conducting borides, oxides and phosphides, on a metal's site"], "method": "Plane-wave PAW DFT in our DFT code, in a neutral periodic cell of the ideal crystal, of fixed size, at 0 K, with no zero-point energy or spin–orbit coupling. The learned potential PET-OMat-S 1.0 proposed starting structures, and gives none of the values. r²SCAN relaxed them with quicker settings: a 2×2×2 k-mesh, a smearing of 0.2 eV, coarser grids, larger cores for a host's late metals, and plane waves that fade out around 390 eV. r²SCAN's energies are single points at those structures, on a 5×5×5 mesh (interpolated from a coarser one) with that cutoff at 390 eV and a search for lower electronic and magnetic states, and are extrapolated from a smearing of 0.1 eV to none. PBEsol, RPBE and optB86b-vdW gave single points on the coarse mesh, with spin only where r²SCAN has moments and with those structures stretched to each one's own lattice, and take r²SCAN's correction for the mesh. Tantalum has 13 valence electrons.", "definitions": "A solution energy is that of putting one guest atom in the crystal, and is positive where that costs energy. The guest comes from body-centred cubic Ta. A removed host atom goes to a reservoir at either of two limits. Each is where the host meets that pure element (hexagonal close-packed Zr; α-rhombohedral B) or, if that comes first, where the other element's vacancies cost nothing. Each method has its own limits, which are named as in r²SCAN. These are outer bounds, which ignore antisites, the host's other compounds and any that the guest would form. A relaxation volume is by how much the defect would swell the crystal at a fixed shape (which the bulk modulus also assumes), from the cell's pressure. The strain energy is roughly what that swelling would take off the solution energy, and hasn't been taken off. A route's highest saddle includes the making of any vacancy, and so is its activation energy in equilibrium, along its easiest direction. Routes and sites that aren't listed aren't compared, and may be lower.", "known_errors": "These solution energies haven't been checked against measurements. Interstitials' barriers in compounds haven't been checked against measurements. In compounds, activation energies were on average 51% off the measured ones, and 9 of 10 were too high. That misses our mark for the values. In tests, a final mesh 1.6 times as dense moved 9 solution energies by 0.03 eV on average (0.9% of their size, and 0.06 eV at most). Cells of twice the size moved 15 solution energies by 0.05 eV on average (1.4% of their size, and 0.19 eV at most). VASP in our DFT code's place moved 9 solution energies by 0.01 eV on average (0.3% of their size, and 0.03 eV at most).", "doubts": ["Some of these results are doubtful; see the notes after them."], "host": {"name": "ZrB₂", "structure": "AlB₂ type", "space_group": "P6/mmm (191)", "r²SCAN lattice constants, Å": [3.168, 3.168, 3.551], "r²SCAN bulk modulus, GPa": 243, "supercell": "192 sites, at least 12.67 Å from their images", "formation energy, eV per atom": {"r²SCAN": -1.07, "PBEsol": -1.08, "RPBE": -1.0, "optB86b-vdW": -1.05}, "r²SCAN mean Bader charges, e": {"Zr": 1.65, "B": -0.83}, "r²SCAN chemical potentials, in eV from the pure elements'": {"Zr-rich": {"Zr": 0.0, "B": -1.6}, "B-rich": {"Zr": -3.2, "B": 0.0}}}, "sites": {"on the Zr site": {"solution energy, eV": {"against pure Zr": {"r²SCAN": 1.01, "PBEsol": 0.9, "RPBE": 0.9, "optB86b-vdW": 0.98}, "Zr-rich": {"r²SCAN": 1.01, "PBEsol": 0.9, "RPBE": 0.9, "optB86b-vdW": 0.98}, "B-rich": {"r²SCAN": -2.19, "PBEsol": -2.34, "RPBE": -2.09, "optB86b-vdW": -2.18}}, "agreement": "r²SCAN, PBEsol, RPBE and optB86b-vdW put its value against pure Zr from 0.90 to 1.01 eV, a spread of 11% of r²SCAN's value.", "in r²SCAN": {"guest's nearest atoms' distances, Å": {"B": [2.52, 2.52, 2.52, 2.52, 2.53, 2.53, 2.53, 2.53, 2.53, 2.53, 2.53, 2.53], "Zr": [3.16, 3.16, 3.16, 3.16, 3.16, 3.16]}, "guest's Bader charge, e": 1.46, "guest's Bader volume, Å³": 12.9, "guest's moment, μB": 0.0, "relaxation volume, Å³": -4.2, "those distances in the perfect crystal, Å": {"B": [2.55, 2.55, 2.55, 2.55, 2.55, 2.55, 2.55, 2.55, 2.55, 2.55, 2.55, 2.55], "Zr": [3.17, 3.17, 3.17, 3.17, 3.17, 3.17]}, "guest's distance from the site, Å": 0.0, "largest move of a host atom, Å": 0.02, "strain energy of the fixed cell, eV": 0.01, "atoms around the guest (x y z from it, Å)": "B 1.57 0.91 1.75; B 0.00 1.81 1.75; B 0.00 -1.81 1.76; B -1.57 -0.91 1.76; B 1.57 0.91 -1.76; B 0.00 1.81 -1.76; B 0.00 -1.81 -1.76; B -1.57 -0.91 -1.76; B 1.57 -0.91 1.76; B -1.57 0.91 1.76; B 1.57 -0.91 -1.76; B -1.57 0.91 -1.76; Zr 3.16 0.00 0.00; Zr 1.58 -2.74 0.00; Zr -1.58 2.74 0.00; Zr -3.16 0.00 0.00; Zr 1.58 2.74 0.00; Zr -1.58 -2.74 0.00"}}, "added, as an interstitial": {"solution energy, eV": {"r²SCAN": 13.09, "PBEsol": 13.31, "RPBE": 12.78, "optB86b-vdW": 13.03}, "agreement": "r²SCAN, PBEsol, RPBE and optB86b-vdW put it from 12.78 to 13.31 eV, a spread of 4% of r²SCAN's value.", "in r²SCAN": {"form": "The guest lies off the sites, 0.76 Å from the nearest. Empty or shared sites: Zr (0.8 Å from the guest), B (3.0 Å from the guest), B (3.1 Å from the guest). An atom of B (2.0 Å from the guest) lies off the sites, 1.55 Å from an atom of B. An atom of B (2.1 Å from the guest) lies off the sites, 1.59 Å from an atom of B. An atom of Zr (2.8 Å from the guest) lies off the sites, 2.31 Å from an atom of B.", "guest's nearest atoms' distances, Å": {"B": [2.03, 2.07, 2.21, 2.21, 2.21, 2.26, 2.27, 2.28]}, "guest's Bader charge, e": 1.09, "guest's Bader volume, Å³": 11.8, "guest's moment, μB": 0.0, "relaxation volume, Å³": 31.1, "atoms around the guest (x y z from it, Å)": "B -0.48 1.04 1.67; B -0.76 -0.63 1.82; B 1.58 -0.94 -1.22; B 1.56 0.99 -1.21; B -0.09 -1.87 -1.18; B -0.09 1.90 -1.20; B -1.72 -0.90 -1.19; B -1.71 0.95 -1.18; Zr 1.44 0.02 2.43; Zr -0.10 0.03 -2.95; Zr 1.45 -2.66 0.74; Zr 1.41 2.68 0.78; Zr 3.18 0.02 0.53; Zr -1.68 -2.66 0.75; Zr -3.16 0.02 0.78; Zr -1.70 2.77 0.73; B -0.25 -1.89 2.77; B -1.82 1.03 2.75", "strain energy of the fixed cell, eV": 0.37}}}, "compared": {"Zr-rich": {"lowest of these sites": {"r²SCAN": "Zr site", "PBEsol": "Zr site", "RPBE": "Zr site", "optB86b-vdW": "Zr site"}, "each route's highest saddle over the guest on its lowest site, eV": {"as an interstitial": {"r²SCAN": 13.96, "PBEsol": 14.02, "RPBE": 13.53, "optB86b-vdW": 13.74}, "by Zr vacancies": {"r²SCAN": 11.79, "PBEsol": 12.46, "RPBE": 11.39, "optB86b-vdW": 11.9}}, "lowest of these routes": {"r²SCAN": "by Zr vacancies", "PBEsol": "by Zr vacancies", "RPBE": "by Zr vacancies", "optB86b-vdW": "by Zr vacancies"}}, "B-rich": {"lowest of these sites": {"r²SCAN": "Zr site", "PBEsol": "Zr site", "RPBE": "Zr site", "optB86b-vdW": "Zr site"}, "each route's highest saddle over the guest on its lowest site, eV": {"as an interstitial": {"r²SCAN": 17.16, "PBEsol": 17.27, "RPBE": 16.51, "optB86b-vdW": 16.9}, "by Zr vacancies": {"r²SCAN": 8.59, "PBEsol": 9.22, "RPBE": 8.4, "optB86b-vdW": 8.74}}, "lowest of these routes": {"r²SCAN": "by Zr vacancies", "PBEsol": "by Zr vacancies", "RPBE": "by Zr vacancies", "optB86b-vdW": "by Zr vacancies"}}}, "notes_on_the_results": {"doubts": ["The route as an interstitial has doubts, which its own record lists.", "The route by Zr vacancies has doubts, which its own record lists."]}, "run_times": ["r²SCAN relaxation of the perfect supercell, in our DFT code (192 atoms): 78 s on 16 vCPUs (AMD EPYC).", "r²SCAN single points at the full cutoff, on the fine mesh with a search for lower electronic states, and on the coarse mesh, in our DFT code, 2 runs (192 atoms): 706 to 993 s each on 16 vCPUs (AMD EPYC, Intel Xeon).", "single points in PBEsol, RPBE, optB86b-vdW, in our DFT code, 2 runs (192 atoms): 255 to 275 s each on 8 vCPUs (AMD EPYC).", "relaxations of a reference crystal or molecule in each functional, in our DFT code, 8 runs (1 to 36 atoms): 5 to 49 s each on 8 vCPUs (AMD EPYC).", "a search for single sites' forms with the learned potential PET-OMat-S 1.0, which only proposes structures (192 atoms): 196 s on 4 vCPUs (AMD EPYC).", "r²SCAN relaxations of one site, in our DFT code (192 atoms): 475 s on 8 vCPUs (Intel Xeon).", "a search for forms and paths with the learned potential PET-OMat-S 1.0, which only proposes structures (193 atoms): 3,203 s on 8 vCPUs (Intel Xeon).", "a stretch of the search for the lowest path, which is many r²SCAN relaxations and elastic bands, in our DFT code, 9 runs (193 atoms): 2,795 to 4,666 s each on 16 vCPUs (AMD EPYC, Intel Xeon).", "a stretch of the search for the lowest path, which is many r²SCAN relaxations and elastic bands, in our DFT code (193 atoms): 54 s on one H100.", "r²SCAN single points at the full cutoff, on the fine mesh with a search for lower electronic states, and on the coarse mesh, in our DFT code, 5 runs (193 atoms): 33 to 46 s each on one H100.", "single points in PBEsol, RPBE, optB86b-vdW, in our DFT code (193 atoms): 30 s on one H100."]}